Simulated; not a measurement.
{"formula": "SrDy2Al2O7", "space_group": "I4/mmm", "property": "effective masses", "method": {"name": "r²SCAN without spin–orbit coupling or phonons, as the bare bands' conductivity masses, averaged over each edge's carriers at 300 K", "program": "Our DFT code and BoltzTraP2 26.3.1", "known_error": "We have no test with 4f electrons in the core, and in our tests against HSE06 with spin–orbit coupling, r²SCAN's mean masses were 8% off for the electrons of 12 semiconductors and 13% off for the holes of nine, which were mostly too light."}, "notes": ["A carrier's mass is the harmonic mean over directions.", "The distance to the next band is the least at one k-point, among the states within 0.1 eV of the edge.", "Real 4f levels, which are left out, can lie within the gap, and then take the place of a band edge.", "Coordinates of k are in the reciprocal axes of the conventional cell.", "The remaining notes are on the crystal's structure and ground state.", "Dy is calculated as trivalent, with its 4f electrons held in the core, so their moment and levels are left out. Its PAW file is pslibrary's, regenerated with an added f projector that was set by agreement with VASP.", "The gap in r²SCAN is usually too narrow, but the 4f levels that are left out, above all Pr's and Tb's, can really lie inside a wide gap, and make the real one narrower still."], "structure": {"cell": {"a": 3.689, "c": 19.473}, "sites": [["Sr", "2a", 0, 0, 0], ["Dy", "4e", 0, 0, 0.1816], ["Al", "4e", 0, 0, 0.4036], ["O", "2b", 0, 0, 0.5], ["O", "4e", 0, 0, 0.2952], ["O", "8g", 0, 0.5, 0.1059]], "relaxed_in": "r²SCAN", "starting_structure": "a calculated one from the Open Quantum Materials Database"}, "values": {"electron_mass_mₑ": 0.59, "electron_masses_by_direction_mₑ": {"in the ab plane": 0.57, "along c": 0.65}, "electron_density_of_states_mass_mₑ": 0.58, "effective_density_of_conduction_states_at_300_K_per_cm3": 1.1e+19, "conduction_bottom_at": "zone-boundary point k = (0, 0, 1)", "distance_to_the_next_conduction_band_eV": 0.82, "hole_mass_mₑ": 1.5, "hole_masses_by_direction_mₑ": {"in the ab plane": 2.4, "along c": 0.88}, "hole_density_of_states_mass_mₑ": 3.1, "effective_density_of_valence_states_at_300_K_per_cm3": 1.4e+20, "valence_top_at": "zone-boundary point k = (0.5, 0.5, 0)", "distance_to_the_next_valence_band_eV": 0.03}, "ground_state": {"method": "r²SCAN", "program": "our DFT code", "energy_above_hull_meV_per_atom": 0, "magnetic_order_without_4f_moments": "none"}, "run_times": {"this_property": ["Our DFT code, r²SCAN single point with band energies, 3 runs (12 atoms, 72 k-points): from 7 s (bands at 1 k-point) to 19 s (bands at 86 k-points) on 4 vCPUs (AMD EPYC), summing to 36 s.", "Our DFT code, r²SCAN single point with band energies, 4 runs (12 atoms, 72 k-points): from 8 s (bands at 182 k-points) to 9 s (bands at 320 k-points) on 16 vCPUs (AMD EPYC), summing to 33 s.", "BoltzTraP2, band interpolation and Boltzmann transport (12 atoms, 5 bands, 537 irreducible k-points): 33 s on 4 vCPUs (AMD EPYC).", "Together these used 13 vCPU-minutes."]}}